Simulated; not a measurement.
{"film": "amorphous InGaZnO₄", "defect": "one added F", "series": "Added F atoms in amorphous InGaZnO₄, from site to site", "method": "Plane-wave PAW DFT in our DFT code, at the one k-point (¼, ¼, ¼) and at the film's own fixed lattice. r²SCAN found the structures, with the middle of a smooth cutoff at 330 eV in the searches and then at 540 eV. HSE06, DD-PBE0 and HISS are single points at those structures, at 510 eV. DD-PBE0 has 1/ε∞ = 0.276 of exact exchange, by the film's calculated ε∞, and HISS is a double range-separated hybrid. An even number of electrons was relaxed without spin, and then tested for a lower magnetic state in r²SCAN, but not in the hybrids. \"HSE06, relaxed\" is no single point, but has each structure converged again in HSE06. At each charge DFT relaxed starting structures about the site. Where a first round of those gave a form of the wanted sort, with an even number of electrons, a learned potential proposed more. The lowest form of that sort was taken, which needn't be the lowest in the cell. Where hops were searched, it then settled, step by step, into any lower minimum that it reaches with its charge kept, either over less than 0.2 eV or, if that minimum is no hop away, by a way no higher than its lowest hop. The film wasn't annealed about it. Only the ion F⁻ was searched, between the film's atoms or in the place of an O that it pushes out. The first starts lay within about 3.5 Å of the chosen O, and were followed wherever they relaxed to. A formation energy has the Fermi level at the same method's conduction edge, counts F from ½F₂ at rest, and has Kumagai and Oba's correction for a charge's images. The edges are from a 2×2×2 mesh through Γ. Electrons that spread over more than a quarter of the atoms are the band's, and give no value. Atoms' charges and spins, lengths and harmonic wavenumbers are r²SCAN's, the last with all but the defect's own atoms held. A free energy adds the ideal gases, those atoms' modes and an O₂'s spin states, less the chosen O's three modes for each O of the film that those atoms include or replace, and no other change in the film's vibrations or edges. To see whether the glass itself had relaxed, each of r²SCAN's forms was undone and relaxed, which can miss a gain. A form one hop away wasn't, and may include one. It's the end of a hop that was recorded, and others may end lower. In, Ga and Zn count as bonded to O, F or N within 2.65, 2.35 and 2.5 Å, and to Cl within 0.35 more. Two anions are bonded within 2.1 Å, or 2.3 with Cl. A metal's count of O leaves out an added O₂. Its bond to O is broken or made if it passes that length by 0.15 Å on both sides. Coordinates are in Å from the middle of the defect's anions, or from the O that has most of a lone hole, as are a form's distances to the chosen site and to other forms. The film's change leaves out any atom that is added or taken out, with its bonds.", "film's_making": "The film is modelled by 8 cubic, periodic and stoichiometric cells of 168 atoms, with no surface and no hydrogen of their own. A learned potential cooled each from a melt, at 10 K/ps from 1,900 to 700 K, at no pressure. r²SCAN relaxed the cells to zero pressure, though a cube keeps a shear stress of about 1 GPa, and aged them: it put a vacancy (neutral, and +2) or a proton at each O, or a hydride beside each metal atom, relaxed, undid that and relaxed again, and kept any form that was over 0.04 eV lower with no O–O or metal–metal bond. A wider search can still find lower ones. A sputtered or ALD film isn't made so, and its structure may differ.", "known_errors": "At 30 sites of ten such defects in three compositions, r²SCAN's search was repeated with up to twice the starts and other random shakes. Of their 55 forms, 51 kept their energy within 0.05 eV. The other four differed by 0.3 to 0.5 eV (20 to 35% of r²SCAN's mean gap), two each way, so a search can miss a lower form. In cells four times as large, relaxed again in r²SCAN at the lower cutoff and with no new search, 55 formation energies moved by 0.13 eV, and 39 levels by 0.12 (root mean squares; both about 9% of that gap). Those of charged added O, of two holes and of two trapped electrons moved by up to 0.5. At the same structures, 16 r²SCAN levels differed in VASP by 0.04 eV, and 47 formation energies by 0.08 (root mean squares; 3 and 6% of that gap).", "lab_check": "No energy or level of this defect in an amorphous film was compared with a measurement, so those and their trends with composition are unchecked. In crystals, the enthalpies of making ZnF₂ and GaF₃ from their metals' oxides and F₂, with O₂ given off, were compared with measured ones, at 298 K and with r²SCAN's harmonic modes. HSE06's were 2.5% off (0.05 eV for each F; a root mean square), within our bar of 0.2 eV, r²SCAN's and DD-PBE0's 3%, and HISS's 6%. HSE06's gap of amorphous InGaZnO₄ is 21% under measured ones, and DD-PBE0's and HISS's are 8 to 9% over.", "cell": {"atoms": "In24 Ga24 Zn24 O96", "side_Å": 12.92, "film's_density_g/cm³": 5.84}, "site": "cell 8, site 126, an O that was chosen at random, apart from its cell's others", "cell's_gap_eV": {"r²SCAN": 1.45, "HSE06": 2.57, "DD-PBE0": 3.51, "HISS": 3.45, "HSE06, relaxed": 2.63}, "calculated_static_permittivity_in_the_correction": 13.1, "charges": [{"charge": "−1", "starting_structures": "45", "it_is": "a fluoride ion", "its_anions": [{"atom": "F", "its_metals_(and_how_many_O_each_has)": "In at 2.21 Å (5 O), In at 2.32 Å (6 O)", "Bader_charge_e": -0.81}], "from_the_chosen_site_Å": 4.38, "film's_change": {"furthest_move": "O by 1.60 Å", "move_over_0.5_Å": "1 O", "bonds_broken": "1 In–O", "bonds_made": "2 Zn–O"}, "atoms_within_3.5_Å_xyz": "F 0.00 0.00 0.00; In -2.20 0.17 -0.16; In 1.75 1.42 0.52; Ga -0.03 0.65 -2.44; Ga -0.17 -2.46 0.80; O -1.88 -1.66 0.74; O 0.96 1.95 -1.45; O -1.46 -0.48 -2.13; O 0.49 1.29 2.27; O 2.73 -0.47 0.37; Zn 2.30 -1.50 -1.16; O 0.33 -1.76 2.43; O 1.58 -0.33 -2.65; O 1.06 -2.93 -0.52; O -2.32 0.92 1.94; In -0.92 -0.21 3.03; O -2.58 2.07 -0.97", "its_own_atoms'_wavenumbers_cm⁻¹": [362, 237, 194], "formation_energy_eV": {"r²SCAN": -3.03, "HSE06": -2.97, "DD-PBE0": -3.42, "HISS": -3.57, "HSE06, relaxed": -3.0}, "of_which_the_images'_correction_in_r²SCAN_eV": 0.1, "to_add_for_a_free_energy_eV": {"against": "1 bar of F₂", "100 °C": 0.32, "250 °C": 0.44}}], "note_on_the_runs": "A run of rough relaxations has up to four, with the time of all and the steps of the longest.", "run_times": ["rough r²SCAN relaxations of a search, in our DFT code, 13 runs (168 to 169 atoms): 105 to 2,197 s each on 4 vCPUs (AMD EPYC, Intel Xeon).", "relaxations with a learned potential, and not DFT (169 atoms): 7 s on one shared H100.", "r²SCAN relaxation and single point, in our DFT code (169 atoms): 414 s on 8 vCPUs (Intel Xeon).", "single points in HSE06, DD-PBE0, HISS, with the search for lower states, in our DFT code (169 atoms): 63 s on one H100.", "HSE06 relaxation and single point, in our DFT code (169 atoms): 40 s on one H100.", "r²SCAN force constants by finite differences, in our DFT code, 2 runs (168 to 169 atoms): 217 to 714 s each on 8 vCPUs (AMD EPYC, Intel Xeon).", "the molecule F₂ in each method, with its modes, in our DFT code (2 atoms): 120 s on 8 vCPUs (AMD EPYC).", "rough r²SCAN relaxations of a search, in our DFT code (168 atoms): 45 s on 8 vCPUs (AMD EPYC).", "r²SCAN relaxation and single point, in our DFT code (168 atoms): 18 s on one H100.", "single points in HSE06, DD-PBE0, HISS, with the search for lower states, in our DFT code (168 atoms): 57 s on one H200.", "HSE06 relaxation and single point, in our DFT code (168 atoms): 29 s on one H200.", "single points in r²SCAN, HSE06, DD-PBE0, HISS, with the search for lower states, in our DFT code (168 atoms): 133 s on one H100.", "single points in HSE06, with the search for lower states, in our DFT code (168 atoms): 36 s on one H200."]}